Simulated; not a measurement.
{"formula": "Ca5Sb3", "space_group": "P6_3/mcm", "property": "phonon-limited electrical resistivity", "method": {"name": "An attempt at harmonic phonons and their coupling to each spin's electrons by linear response in PBEsol, without spin–orbit coupling, and then at the Boltzmann equation with the spins held as they came out, whose result our own script scales to the converged plasma energies", "program": "dft"}, "notes": ["Magnons and disorder of the spins are left out. They add to the resistivity and mix the two spins' currents, the more so the nearer the ordering temperature is, which isn't calculated here.", "The second relaxation and the linear response have no dispersion forces.", "These numbers are for spins that are held in order, which can itself make directions differ. If the real crystal orders only below 300 K, or not at all, then at 300 K its current isn't polarised, and any disordered moments may scatter more than the phonons do.", "It's in PBEsol since we don't run r²SCAN's linear response on magnets.", "The remaining notes are on the crystal's structure and ground state.", "A real form can lie above another if it is made at high pressure or temperature. DFT can also misrank two forms, as r²SCAN puts rutile above anatase, and hcp Co above bcc."], "caution": "Some of these results are doubtful; see the notes after them.", "structure": {"cell": {"a": 9.012, "c": 6.939}, "sites": [["Ca", "4d", "1/3", "2/3", 0], ["Ca", "6g", 0.2519, 0, 0.25], ["Sb", "6g", 0.6114, 0, 0.25]], "relaxed_in": "r²SCAN+rVV10", "starting_structure": "a measured one from the Crystallography Open Database"}, "values": {"resistivity_300K_microohm_cm": null}, "ground_state": {"method": "r²SCAN+rVV10", "program": "dft", "energy_above_hull_meV_per_atom": 9, "magnetic_order": "ferromagnetic", "kind_of_order_is_decided_in_this_method": false}, "notes_on_the_results": {"notes": ["No value is given. Its moments change by 100% with the smearing and k-points of the linear response, so they are too fragile for it.", "The run's numbers follow all the same. They may be far off.", "The DFT code relaxed the crystal again in PBEsol, starting from the ground state's magnetic order, where its volume is 2.4% smaller. The moments within its atoms' spheres are 29% below the ground state's, and its net moment is 0.66 μB per formula unit, against the ground state's 0.94. Linear response gave its harmonic phonons and their coupling to each spin's electrons, on a mesh that stands for a supercell 14 Å wide.", "With the spins held as they came out, the Boltzmann equation gives a perfect crystal 378 μΩ cm from phonons at 300 K, as the inverse of its mean conductivity. It is 453 in the plane of a and b, and 284 along c. The mean free path, weighted by the current, is 3.24 nm.", "Carriers, in PBEsol: those of one spin have a plasma energy of 0.76 eV and 0.28 states per eV per atom, with λ = 0.41 and λ_tr = 0.43. Those of the other have a plasma energy of 0.76 eV and 0.28 states per eV per atom, with λ = 0.41 and λ_tr = 0.44. λ_tr counts each collision by how much it turns the current.", "The two spins conduct alike along every direction, so the current isn't polarised.", "By Drude's formula, the resistivity is scaled from the plasma energies on the Fermi surface's mesh to the converged ones. On half as many points along each axis of that mesh, it differs by up to 8%. For a spin that carries much of the current, the density of states on the mesh for the Fermi surface is 6% below the converged one, so λ is probably about as much too low. The phonons' own mesh wasn't refined.", "The remaining notes are on the crystal's structure and ground state.", "The crystal lies 9 meV per atom above another structure of this formula, one from the Materials Project in space group Pnma.", "The magnetic order is undecided, since a rougher run with opposed spins, which are slight within the atomic spheres, ended near or below parallel spins and wasn't followed up. DFT often gives a metal weak moments that the real one lacks, so this one's may not be real.", "The ground state's bands, in r²SCAN+rVV10, touch or overlap only slightly, and that functional can close a real gap."], "on_the_method": {"known_error": "It leaves out magnons and disorder of the spins, and in our tests it gave 0.24 to 0.79 times the measured resistivities of seven magnets that are ordered at 300 K, and Fe's current a polarisation of 21%, against 77% measured in a film (arXiv:2412.20531). Those runs had passed the checks that this one failed."}}, "run_times": {"this_property": ["PBEsol single point (16 atoms, 36 k-points, spin-polarised): 23 s on 4 vCPUs (Intel Xeon).", "PBEsol single point (16 atoms, 288 k-points, spin-polarised): 29 s on 16 vCPUs (Intel Xeon).", "PBEsol relaxation (16 atoms, 96 k-points, spin-polarised, 5 steps): 18 s on 16 vCPUs (Intel Xeon).", "PBEsol DFPT electron–phonon coupling with its ground state and Boltzmann resistivity (16 atoms, 4×4×4 k-mesh, 2×2×2 q-mesh, 12×12×12 fine k- and q-mesh, spin-polarised): 7.3 h on 60 vCPUs (Intel Xeon).", "Together these used 436 vCPU-hours."]}}